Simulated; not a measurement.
{"formula": "La3HfP4", "space_group": "Cmmm", "property": "relaxed structure and formation energy", "method": {"name": "r²SCAN", "program": "dft", "known_error": "On compounds other than oxides and halides in our tests, it missed measured formation enthalpies by 0.06 eV per atom and volumes by 1.6% on average. Its competing phases and elements may have used any of our builds. Put on one zero, their energies agreed within 0.13 meV per atom in nine of ten, but about one magnetic run in fifty ended in another state."}, "notes": ["A learned potential took the relaxation's first steps, and DFT finished it. No distortion of lower symmetry was looked for, except any that an order of spins or orbitals brings, so the crystal may be unstable against one.", "The values with spin–orbit coupling rest on a further run, with no atom moved. All the others leave it out.", "The hull is built from a list of measured and predicted phases of these elements, in the same method. Most of those were relaxed by a learned potential and then loosely by DFT, which in a few left the potential's cell as it was.", "In our tests the cohesive energies of 22 transition metals missed by 0.4 eV per atom on average, and a compound carries its elements' errors in proportion.", "The states at the Fermi level are averaged over about 0.1 eV.", "A label such as La1 counts that element's sites, in the structure's order.", "The formation energy is relative to double hcp La, hcp Hf and black P (measured enthalpies usually start from red P or else from white P, which lies higher).", "Our list of phases has no other structure of this formula, so none was compared."], "values": {"formation_energy_eV_per_atom": -1.658, "energy_above_hull_meV_per_atom": 69, "cohesive_energy_eV_per_atom": 5.62, "band_gap_eV": 0.0, "states_at_fermi_level_per_eV_per_atom": 0.24, "unenhanced_sommerfeld_coefficient_mJ_per_K2_per_mol_of_atoms": 0.57, "density_g_per_cm3": 6.01, "volume_Å3_per_atom": 24.83, "magnetic_order": "none", "formation_energy_with_spin_orbit_eV_per_atom": -1.657, "band_gap_with_spin_orbit_eV": 0.0, "states_at_fermi_level_with_spin_orbit_per_eV_per_atom": 0.24, "dimensions_of_bonding": 3, "is_polar": false, "nearest_neighbours_Å": {"Hf–P": 2.73, "La–P": 2.92}, "neighbours": {"La1": "6 P (4 at 3.08 and 2 at 3.09 Å) [LaP₆ octahedron, angles 84 to 96°]", "La2": "6 P (2 at 2.92 and 4 at 2.93 Å) [LaP₆ octahedron, angles 83 to 97°]", "Hf": "6 P (2 at 2.73 and 4 at 2.77 Å) [HfP₆ octahedron, angles 84 to 96°]", "P1": "2 Hf at 2.77 Å and 4 La (2 at 2.92 and 2 at 3.08 Å)", "P2": "1 Hf at 2.73 Å and 5 La (4 at 2.93 and 1 at 3.09 Å)"}, "lowest_mixture_of_other_formulas": [{"formula": "LaP", "space_group": "Fm-3m", "share_of_atoms": 0.75, "formation_energy_eV_per_atom": -1.823, "structure_is_from": "the Materials Project"}, {"formula": "HfP", "space_group": "P6_3/mmc", "share_of_atoms": 0.25, "formation_energy_eV_per_atom": -1.437, "structure_is_from": "the Materials Project"}], "energy_above_that_mixture_meV_per_atom": 69}, "structure": {"cell": {"a": 8.298, "b": 11.646, "c": 4.111}, "sites": [["La", "2a", 0, 0, 0], ["La", "4f", 0.25, 0.25, 0.5], ["Hf", "2b", 0.5, 0, 0], ["P", "4h", 0.2759, 0, 0.5], ["P", "4i", 0, 0.2656, 0]], "relaxed_in": "r²SCAN", "before_relaxation": {"source": "a calculated one from the Alexandria database", "space_group": "Cmmm", "cell": {"a": 8.273, "b": 11.617, "c": 4.101}, "sites": [["La", "2a", 0, 0, 0], ["La", "4f", 0.25, 0.25, 0.5], ["Hf", "2b", 0.5, 0, 0], ["P", "4h", 0.2754, 0, 0.5], ["P", "4i", 0, 0.2653, 0]]}}, "notes_on_the_results": {"notes": ["Through its 6 P, La1 shares edges with 10 La and 2 Hf, and corners with 6 Hf. Through its 6 P, La2 shares edges with 8 La and 4 Hf, and corners with 6 La (La–P–La 172 to 173°). Through its 6 P, Hf shares edges with 10 La and 2 Hf, and corners with 6 La.", "No lower state came from starting with parallel spins."]}, "run_times": {"relaxation_and_ground_state": ["The learned potential PET-MAD, first guess at the structure, which DFT may not use (8 atoms): 11 s on 4 vCPUs (AMD EPYC).", "r²SCAN single point, 5 runs (8 atoms): from 9 s (150 k-points, light settings) to 19 s (432 k-points) on 4 vCPUs (AMD EPYC), summing to 66 s.", "r²SCAN relaxation (8 atoms, 224 k-points, 5 steps): 11 s on 16 vCPUs (AMD EPYC).", "r²SCAN single point with band energies (8 atoms, 240 k-points, bands at 185 k-points): 12 s on 16 vCPUs (AMD EPYC).", "r²SCAN single point with density of states (8 atoms, 96 k-points, 768-point k-mesh for the density of states): 27 s on 4 vCPUs (AMD EPYC).", "r²SCAN+SOC single point with density of states (8 atoms, 96 k-points, 768-point k-mesh for the density of states): 26 s on 16 vCPUs (AMD EPYC).", "Together these used 20 vCPU-minutes."]}}